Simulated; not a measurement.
{"formula": "MnZrF6", "space_group": "Fm-3m", "property": "Bader charges", "method": {"name": "r²SCAN+U (U = 1.7 eV on Mn), with Bader's analysis of the density", "program": "our DFT code", "known_error": "In our tests on over 100 crystals, our DFT code's and VASP's mean charges of an element differed by 0.01 e in the median, and by about 0.3 e at most, in perchlorates, where our DFT code's match a calculation with all the electrons."}, "notes": ["A Bader charge is not an oxidation state: in a salt it's usually smaller, and in an alloy it also counts how the atoms share the space.", "Our own script averages the atoms' charges, and gives any maximum of the density on a bond between two like atoms of a non-metal or metalloid to those atoms.", "The remaining notes are on the crystal's structure and ground state.", "In our tests on five chlorides and bromides, the gap in r²SCAN with a U was up to 1.5 eV too narrow. We have tested no fluoride, whose gap may be several eV too narrow.", "r²SCAN+U can choose the wrong magnetic order, or give one to a crystal that really has none."], "values": {"mean_charges_e": {"Mn": 1.71, "Zr": 2.91, "F": -0.77}, "mean_basin_volumes_Å3": {"Mn": 10.0, "Zr": 9.9, "F": 17.0}}, "structure": {"cell": {"a": 8.249}, "sites": [["Mn", "4a", 0, 0, 0], ["Zr", "4b", 0.5, 0.5, 0.5], ["F", "24e", 0.2559, 0, 0]], "relaxed_in": "r²SCAN+U (U = 1.7 eV on Mn)", "starting_structure": "a calculated one from the Materials Project"}, "ground_state": {"method": "r²SCAN+U", "program": "our DFT code", "energy_above_hull_meV_per_atom": 17, "magnetic_order": "antiferromagnetic"}, "notes_on_the_results": {"notes": ["The basins leave out 13% of the cell, where the density is under 0.001 electrons per bohr³.", "The remaining notes are on the crystal's structure and ground state.", "The crystal lies 17 meV per atom above another structure of this formula, one from our own calculations in space group C2/m."]}, "run_times": {"this_property": ["Our DFT code, r²SCAN+U single point with Bader charges (16 atoms, 256 k-points, spin-polarised): 17 s on 16 vCPUs (AMD EPYC)."]}}